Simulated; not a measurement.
{"formula": "Bi2W2O9", "space_group": "Pbcn", "property": "point defect", "of": {"defect": "interstitial H"}, "method": {"name": "HSE06 supercell at one k-point, with the atoms held where r²SCAN left them after a search in PBEsol, and corrected for its size", "program": "VASP 6.6.1, with our DFT code for the band gap and the permittivities, and pydefect 0.10.1 for the correction", "known_error": "Hydrogen's levels were 0.09 eV from measured ones on average in eight semiconductors, though in wide gaps it came out deep where a shallow state is also seen."}, "notes": ["Charges from +1 to −1 were calculated, in a supercell of 208 atoms whose images lie 10.9 Å apart. There, at one mean-value k-point, away from Γ, VASP relaxed eleven defect structures with PBEsol, and then, with r²SCAN, the best at each charge that the defect held. A relaxation stops, often at its first step in the second functional, once it is predicted to gain under 4 meV more in the first or 8 meV in the second, and that gain is counted. One that runs out of steps may have up to 50 meV left. The size correction (after Kumagai and Oba) uses a static permittivity of 31 to 56 by axis.", "Only its likeliest places were calculated, so a lower one may have been missed. Only the nearest neighbours are listed, so longer bonds may be left out.", "In such a compound of Bi and W, HSE06's gap may be too wide as well as too narrow, and the levels' depths err with it."], "caution": "Some of these results are doubtful; see the notes after them.", "values": {"host_band_gap_eV": 3.57, "stable_charges": null, "transition_levels": null}, "structure": {"cell": {"a": 23.836, "b": 5.436, "c": 5.458}, "sites": [["Bi", "8d", 0.1963, 0.2282, 0.1342], ["W", "8d", 0.0764, 0.2543, 0.6666], ["O", "4c", 0, 0.6911, 0.25], ["O", "8d", 0.0655, 0.0424, 0.4254], ["O", "8d", 0.0879, 0.4694, 0.9937], ["O", "8d", 0.1515, 0.1809, 0.7268], ["O", "8d", 0.2498, 0.012, 0.4141]], "relaxed_in": "r²SCAN", "starting_structure": "a measured one from the Crystallography Open Database"}, "ground_state": {"method": "r²SCAN", "program": "our DFT code", "energy_above_hull_meV_per_atom": 0, "magnetic_order": "none"}, "notes_on_the_results": {"notes": ["VASP then ran HSE06 on three of the defect's structures and on the perfect cell, with the atoms held. Those are the states that were stable in r²SCAN or might become so, and the hybrid hasn't tested any other charge. The valence-band top is the perfect cell's highest level, moved by r²SCAN's step from its k-point to the true top, and the gap of 3.6 eV is HSE06's by our DFT code. These values leave out spin–orbit coupling, which narrows the ground state's gap by 0.09 eV.", "A charge of −1 isn't counted, since its last carriers may belong to the host, and stay near the defect only in so small a cell. But it may be a real state of the defect.", "As the Fermi level rises through the gap, the defect's charge seems to go from +1 to −1. (+1/−1) isn't settled: at a charge of 0, the search for a trapped electron found only one that has at most a quarter of its orbital on any one atom, and whose depth this method can't give. Such a carrier can still be a small polaron that one atom shares with its neighbours. By r²SCAN or r²SCAN+rVV10, with the self-interaction taken out, most that we examined had over two thirds of their orbital on seven atoms. Whatever that state's energy, the charges +1 and −1 cross 3.07 eV above the valence-band top and 0.50 eV below the conduction-band bottom, so the donor level is at least that deep. The charge of −1 may not be stable at all, since the state at a charge of 0 may lie lower.", "Counting from the valence-band top, the study from r²SCAN's energies, in the same gap, has (+1/−1) unsettled at 3.32 eV. Not all of that study's levels are settled.", "At a charge of +1, it has 1 O at 0.97 Å. At a charge of −1, it has 1 O at 0.97 Å.", "In r²SCAN the lowest state at a charge of −1 came from the proton's own structure, and lies 0.53 eV below the best from the other starting structures. From +1 to that state the H stays bonded to O, and the highest filled orbital then has its largest share, 13%, on one W.", "The remaining notes are on the crystal's structure and ground state.", "The crystal's relaxation began in space group Pna2_1 with 52 atoms in the primitive cell, and ended within 0.03 Å of the higher symmetry of space group Pbcn.", "Without spin–orbit coupling, a wide gap in r²SCAN of an oxide of Bi is typically within about 10% of the measured edge of absorption."]}, "run_times": {"this_property": ["Our DFT code, r²SCAN single point (52 atoms, 18 k-points): 45 s on 4 vCPUs (AMD EPYC).", "Our DFT code, r²SCAN single point (52 atoms, 50 k-points): 35 s on 16 vCPUs (AMD EPYC).", "Our DFT code, HSE06 single point with band energies (52 atoms, 18 k-points, bands at 4 k-points): 6.8 min on 32 vCPUs (AMD EPYC).", "Our DFT code, r²SCAN single point with band energies (52 atoms, 30 k-points, bands at 4 k-points): 36 s on 16 vCPUs (AMD EPYC).", "Our DFT code, r²SCAN DFPT Γ-point phonons, permittivity and Born charges with their ground state (52 atoms, 24 k-points, further k-points of its own for the field's response): 12 min on 16 vCPUs (AMD EPYC).", "pydefect, finite-size charge corrections, 18 runs: 3 to 5 s each on 4 vCPUs, summing to 72 s.", "Its runs, timed or not, include those on the perfect crystal, and the semilocal search for the defect's structures."]}}